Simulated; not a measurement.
{"material": "amorphous Y₀.₇Ti₀.₃O₁.₆₅ on 4H-SiC", "family": "amorphous insulators on GaN and silicon carbide", "design": {"channel": "4H-SiC", "host": "Y", "guest": "Ti", "share": 0.3, "nitrogen": 0}, "what": "one cell of amorphous Y₀.₇Ti₀.₃O₁.₆₅", "formula": "Ti11Y26O61", "method": "Quenched from the melt with the learned potential PET-MAD, which also gave the vibrations, and relaxed with its cell in r²SCAN (our DFT code). The gap with vibrations is from one snapshot, so its difference from the gap at rest is noisy. A gap is at Γ. It passes over one filled level for every 20 anions, and up to as many empty ones that are spread over fewer than ten atoms. The optical permittivity is from r²SCAN in VASP.", "check_against_measurements": {"summary": "Barriers for holes were compared with 18 photoemission values from three groups, mostly of simple oxides on GaN. A change of insulator within one group's values was 0.63 eV off, against 1.03 eV for predicting no change, but among the metal oxides alone it was hardly better than predicting no change. Barriers for electrons failed the same check (1.6 eV off, no better than no change), and oxynitrides, the interface's own dipole and the other properties are unchecked.", "properties": {"barrier for holes": {"bar": "missed, with an error in a change of 0.63 eV, where 0.5 was allowed and predicting no change gives 1.03", "least_change_taken_as_resolved": "0.65 eV"}}, "failed": {"barrier for electrons": "an error in a change of 1.63 eV, against a bar of 0.50 and 1.60 for predicting no change"}}, "caveats": ["The hybrid's gaps of these glasses can miss those of real films by about 2 eV either way. Silica's is 9.9 eV against a measured 8.9 (Afanas'ev and Stesmans, 2000), and MgO's barriers on GaN are 2.3 eV for holes and 0.1 for electrons, against a measured 1.2 and 2.8 (Supardan and colleagues, 2019)."], "caution": "Some of these results are doubtful; see the notes after them.", "quench_ps": 13.8, "partly_crystallised": false, "density_g_cm3": 4.614, "optical_permittivity_zz": 4.088, "gap_ev": {"r2scan": 3.808, "hse06": 5.027, "dielectric_dependent_pbe0": 5.743, "dielectric_dependent_pbe0_with_vibrations": 5.558}, "cations": {"Ti": {"anions_around": 5.273, "median_bond_angstrom": 1.927}, "Y": {"anions_around": 6.885, "median_bond_angstrom": 2.318}}, "largest_force_left_ev_angstrom": 0.033, "structure_from_learned_potential": {"lattice_angstrom": [[11.177, 0.0, 0.0], [0.0, 11.177, 0.0], [0.0, 0.0, 11.177]], "sites_fractional": [["Ti", 0.5551, 0.1581, 0.9977], ["O", 0.409, 0.6906, 0.369], ["O", 0.4941, 0.5511, 0.06], ["Y", 0.9751, 0.7278, 0.2983], ["Ti", 0.6631, 0.0609, 0.697], ["Y", 0.6335, 0.3307, 0.7563], ["Y", 0.6013, 0.7815, 0.2789], ["Y", 0.0486, 0.5261, 0.5377], ["O", 0.5355, 0.61, 0.5816], ["O", 0.472, 0.255, 0.874], ["O", 0.7968, 0.7042, 0.1926], ["Y", 0.2423, 0.8804, 0.6945], ["O", 0.0373, 0.9202, 0.2834], ["O", 0.8742, 0.239, 0.3212], ["O", 0.1244, 0.8211, 0.5437], ["Y", 0.5899, 0.7864, 0.664], ["Y", 0.0301, 0.1216, 0.2198], ["O", 0.3113, 0.9894, 0.8422], ["Ti", 0.8382, 0.5815, 0.0991], ["Y", 0.3249, 0.951, 0.2012], ["O", 0.2234, 0.8934, 0.0439], ["O", 0.4764, 0.0339, 0.0608], ["O", 0.0459, 0.3487, 0.6406], ["O", 0.786, 0.4305, 0.1463], ["Y", 0.4148, 0.0058, 0.4895], ["Ti", 0.4921, 0.2943, 0.4781], ["O", 0.9243, 0.6747, 0.4803], ["O", 0.2554, 0.0644, 0.6043], ["Y", 0.3403, 0.2737, 0.2353], ["Ti", 0.7652, 0.9352, 0.4643], ["Ti", 0.0899, 0.9539, 0.4318], ["O", 0.6229, 0.5871, 0.3415], ["Y", 0.1808, 0.2442, 0.5221], ["O", 0.4383, 0.7836, 0.1413], ["Ti", 0.9599, 0.3862, 0.297], ["Ti", 0.2609, 0.7418, 0.4556], ["O", 0.5489, 0.7533, 0.8655], ["Y", 0.6487, 0.0862, 0.2653], ["O", 0.5179, 0.9804, 0.6608], ["O", 0.6366, 0.3828, 0.4515], ["Y", 0.3958, 0.8504, 0.952], ["O", 0.1738, 0.6893, 0.323], ["O", 0.2574, 0.9203, 0.3856], ["O", 0.4145, 0.4278, 0.5297], ["O", 0.349, 0.2081, 0.4277], ["Y", 0.9311, 0.7926, 0.6548], ["Y", 0.0953, 0.465, 0.0532], ["O", 0.749, 0.365, 0.8958], ["O", 0.0751, 0.1129, 0.4244], ["O", 0.2357, 0.6032, 0.5477], ["O", 0.0117, 0.3125, 0.1487], ["O", 0.2689, 0.4143, 0.1216], ["Y", 0.8568, 0.5204, 0.8106], ["O", 0.485, 0.2911, 0.0964], ["Y", 0.8597, 0.2629, 0.0156], ["Y", 0.6074, 0.4028, 0.2275], ["O", 0.1981, 0.6358, 0.0537], ["O", 0.1017, 0.3763, 0.3828], ["O", 0.2166, 0.4722, 0.8607], ["O", 0.5081, 0.4984, 0.8218], ["O", 0.1733, 0.1967, 0.8499], ["O", 0.7524, 0.9265, 0.6644], ["O", 0.5017, 0.9626, 0.3144], ["O", 0.958, 0.602, 0.98], ["O", 0.7572, 0.1929, 0.677], ["Y", 0.3569, 0.1548, 0.7511], ["O", 0.9798, 0.5442, 0.2111], ["Ti", 0.1272, 0.341, 0.7898], ["Ti", 0.4834, 0.5564, 0.4294], ["O", 0.754, 0.9236, 0.2996], ["Y", 0.388, 0.4061, 0.9673], ["O", 0.6663, 0.799, 0.4753], ["Y", 0.1239, 0.6882, 0.8853], ["O", 0.0176, 0.6141, 0.7202], ["O", 0.4261, 0.4569, 0.3006], ["O", 0.9975, 0.3724, 0.8946], ["Y", 0.8017, 0.279, 0.5086], ["O", 0.7698, 0.6799, 0.6929], ["O", 0.5384, 0.2352, 0.3159], ["Y", 0.3503, 0.5325, 0.6912], ["O", 0.6927, 0.1736, 0.0917], ["O", 0.6975, 0.0847, 0.4693], ["O", 0.3763, 0.8187, 0.5639], ["O", 0.2756, 0.3317, 0.6868], ["O", 0.9717, 0.0934, 0.0361], ["O", 0.882, 0.4498, 0.4329], ["O", 0.7693, 0.4349, 0.6516], ["Ti", 0.5761, 0.6073, 0.9293], ["O", 0.7321, 0.6006, 0.9611], ["O", 0.2246, 0.1231, 0.1855], ["Y", 0.743, 0.5778, 0.5176], ["O", 0.0666, 0.8683, 0.8053], ["O", 0.3011, 0.7234, 0.8059], ["Y", 0.3273, 0.6145, 0.1901], ["O", 0.5182, 0.2097, 0.6155], ["O", 0.6317, 0.0942, 0.8552], ["Y", 0.1232, 0.0188, 0.9372], ["O", 0.9258, 0.9253, 0.4977]]}, "structure_after_r2scan": {"lattice_angstrom": [[10.818, 0.147, 0.202], [0.147, 11.113, 0.054], [0.202, 0.054, 11.424]], "sites_fractional": [["Ti", 0.5426, 0.1632, 0.9989], ["O", 0.4147, 0.703, 0.3581], ["O", 0.5079, 0.55, 0.0553], ["Y", 0.9617, 0.742, 0.3066], ["Ti", 0.649, 0.0575, 0.6965], ["Y", 0.6427, 0.3241, 0.7442], ["Y", 0.5979, 0.7893, 0.2773], ["Y", 0.0572, 0.5301, 0.5315], ["O", 0.5279, 0.5976, 0.5771], ["O", 0.4586, 0.2597, 0.8813], ["O", 0.7886, 0.7121, 0.1955], ["Y", 0.2455, 0.8781, 0.689], ["O", 0.0321, 0.9322, 0.2972], ["O", 0.8816, 0.2385, 0.3254], ["O", 0.1226, 0.8214, 0.5448], ["Y", 0.5708, 0.777, 0.6671], ["Y", 0.0254, 0.1199, 0.2176], ["O", 0.2932, 0.9694, 0.8467], ["Ti", 0.8415, 0.5938, 0.0979], ["Y", 0.3284, 0.9757, 0.2023], ["O", 0.2048, 0.9206, 0.066], ["O", 0.4559, 0.0393, 0.0431], ["O", 0.0496, 0.3384, 0.6293], ["O", 0.7873, 0.4419, 0.1293], ["Y", 0.4305, 0.0037, 0.4872], ["Ti", 0.5247, 0.281, 0.4873], ["O", 0.9174, 0.673, 0.4837], ["O", 0.2639, 0.065, 0.6087], ["Y", 0.3188, 0.3024, 0.2531], ["Ti", 0.7491, 0.9289, 0.4727], ["Ti", 0.0828, 0.9628, 0.4424], ["O", 0.6256, 0.5636, 0.3506], ["Y", 0.2061, 0.2353, 0.5252], ["O", 0.438, 0.7943, 0.1459], ["Ti", 0.9716, 0.3863, 0.2953], ["Ti", 0.2628, 0.7516, 0.4491], ["O", 0.5378, 0.7494, 0.8691], ["Y", 0.6671, 0.1021, 0.2739], ["O", 0.4968, 0.9707, 0.6783], ["O", 0.6647, 0.3556, 0.5232], ["Y", 0.3715, 0.831, 0.9666], ["O", 0.1661, 0.699, 0.3203], ["O", 0.2576, 0.9295, 0.3881], ["O", 0.4193, 0.4099, 0.5084], ["O", 0.3754, 0.191, 0.421], ["Y", 0.9218, 0.7887, 0.6551], ["Y", 0.0874, 0.4577, 0.0443], ["O", 0.732, 0.3722, 0.8972], ["O", 0.0581, 0.1227, 0.4575], ["O", 0.2528, 0.5974, 0.5252], ["O", 0.0065, 0.3129, 0.1432], ["O", 0.2589, 0.4406, 0.1232], ["Y", 0.8589, 0.5208, 0.8149], ["O", 0.4663, 0.2932, 0.1043], ["Y", 0.8509, 0.2674, 0.0131], ["Y", 0.5971, 0.4175, 0.1982], ["O", 0.2548, 0.6678, 0.0109], ["O", 0.1238, 0.3652, 0.3659], ["O", 0.2102, 0.462, 0.8634], ["O", 0.5115, 0.4988, 0.815], ["O", 0.1592, 0.1849, 0.8415], ["O", 0.7362, 0.9135, 0.6621], ["O", 0.5121, 0.9767, 0.299], ["O", 0.9721, 0.6089, 0.98], ["O", 0.7695, 0.1726, 0.6719], ["Y", 0.3629, 0.1372, 0.7648], ["O", 0.9821, 0.5483, 0.2087], ["Ti", 0.1258, 0.3313, 0.7821], ["Ti", 0.4721, 0.5575, 0.4212], ["O", 0.7667, 0.9268, 0.3114], ["Y", 0.385, 0.4184, 0.9682], ["O", 0.6473, 0.7988, 0.4738], ["Y", 0.1326, 0.6709, 0.8619], ["O", 0.0214, 0.6062, 0.7094], ["O", 0.4153, 0.4784, 0.2878], ["O", 0.9897, 0.37, 0.8901], ["Y", 0.8671, 0.2704, 0.5344], ["O", 0.7557, 0.6685, 0.6958], ["O", 0.5795, 0.2719, 0.3256], ["Y", 0.36, 0.523, 0.6789], ["O", 0.6842, 0.1765, 0.0927], ["O", 0.6533, 0.068, 0.4795], ["O", 0.38, 0.8169, 0.5518], ["O", 0.2801, 0.3251, 0.6893], ["O", 0.9599, 0.0954, 0.042], ["O", 0.8981, 0.4471, 0.433], ["O", 0.8083, 0.4268, 0.6633], ["Ti", 0.5849, 0.6039, 0.9197], ["O", 0.7431, 0.6186, 0.9608], ["O", 0.2208, 0.1451, 0.2087], ["Y", 0.7392, 0.557, 0.5286], ["O", 0.0602, 0.854, 0.8002], ["O", 0.3053, 0.7021, 0.7639], ["Y", 0.3172, 0.6322, 0.1879], ["O", 0.5187, 0.1965, 0.6355], ["O", 0.6231, 0.1007, 0.8497], ["Y", 0.1029, 0.0058, 0.9318], ["O", 0.9167, 0.9246, 0.5059]]}, "notes_on_the_results": {"known_limit": "Against 12 measured cases on GaN and SiC, ten of this method's conduction edges were within about 0.8 eV, as often high as low. MgO's was about 3 eV too low, and that of an oxide of Al and Ti 1.5 eV too high. So a change in the barrier for electrons between insulators was no better than predicting none. "}, "run_times": ["r²SCAN and HSE06 on the channel's crystal in our DFT code (8 atoms): 8 s on 16 vCPUs (Intel Xeon).", "melt, quench and vibrations of the glass with PET-MAD, 6 runs (98 atoms): 1,587 to 1,662 s each on 4 vCPUs (AMD EPYC).", "r²SCAN relaxation of the glass in our DFT code, 6 runs (98 atoms): 84 to 285 s each on 16 vCPUs (AMD EPYC).", "levels of the glass in our DFT code, once with HSE06 and twice with dielectric-dependent PBE0, 6 runs (98 atoms): 215 to 351 s each on 16 vCPUs (AMD EPYC).", "melt and quench of the insulator on the channel with PET-MAD, 10 runs (278 atoms): 615 to 1,446 s each on 16 vCPUs (AMD EPYC, Intel Xeon).", "r²SCAN relaxation of the stack in our DFT code, 10 runs (374 atoms): 202 to 395 s each on 16 vCPUs (AMD EPYC)."]}